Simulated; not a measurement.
{"formula": "La3CuSiS7", "space_group": "P6_3", "property": "point defect", "of": {"defect": "S vacancy", "site": ["S", "6c", 0.1161, 0.5899, 0.2752]}, "method": {"name": "HSE06 supercell at one k-point, with the atoms held where r²SCAN left them after a search in PBEsol, and corrected for its size", "program": "VASP 6.6.1, with our DFT code for the band gap and the permittivities, and pydefect 0.10.1 for the correction", "known_error": "Seven anion vacancies' levels were 0.5 eV from measured ones on average."}, "notes": ["Only the nearest neighbours are listed, so longer bonds may be left out.", "The remaining notes are on the crystal's structure and ground state.", "r²SCAN puts Cu's and Ag's filled d levels too high, so such a compound's gap is typically 0.6 to 1.1 eV too narrow, and can close."], "caution": "Some of these results are doubtful; see the notes after them.", "values": {"host_band_gap_eV": 2.67, "stable_charges": [2, 0], "further_charges_may_be_stable": true, "transition_levels": [{"charges": "+2/0", "above_valence_band_eV": 1.4, "below_conduction_band_eV": 1.27}]}, "structure": {"cell": {"a": 10.358, "c": 5.851}, "sites": [["La", "6c", 0.1233, 0.3568, 0], ["Cu", "2a", 0, 0, 0.0223], ["Si", "2b", "1/3", "2/3", 0.4138], ["S", "2b", "1/3", "2/3", 0.7732], ["S", "6c", 0.0843, 0.2466, 0.5135], ["S", "6c", 0.1161, 0.5899, 0.2752]], "relaxed_in": "r²SCAN", "starting_structure": "a calculated one from the Materials Project"}, "ground_state": {"method": "r²SCAN", "program": "our DFT code", "energy_above_hull_meV_per_atom": 0, "magnetic_order": "none"}, "notes_on_the_results": {"notes": ["Charges from +2 to 0 were calculated, in a supercell of 48 atoms whose images lie 10.4 Å apart. There, at one mean-value k-point, away from Γ, VASP relaxed eight defect structures with PBEsol, and then, with r²SCAN, the best at each charge that the defect held. A relaxation stops, often at its first step in the second functional, once it is predicted to gain under 4 meV more in the first or 8 meV in the second, and that gain is counted. One that runs out of steps may have up to 50 meV left. The size correction (after Kumagai and Oba) uses a static permittivity of 14.1 to 15.8 by axis. Of three sites it is on the one that is lowest at a charge of +2, by 0.44 and 0.80 eV in PBEsol. Its other charges were started only there, and on another site its levels may differ.", "VASP then ran HSE06 on three of the defect's structures and on the perfect cell, with the atoms held. Those are the states that were stable in r²SCAN or might become so, and the hybrid hasn't tested any other charge. The valence-band top is the perfect cell's highest level, moved by r²SCAN's step from its k-point to the true top, and the gap of 2.7 eV is HSE06's by our DFT code.", "As the Fermi level rises through the gap, the defect's charge goes from +2 to 0. (+2/0) lies 1.40 eV above the valence-band top and 1.27 eV below the conduction-band bottom. It takes more than one electron at once (negative U), and there the charge +1 lies 0.31 eV higher. No negative state was found to be stable in the gap.", "Counting from the valence-band top, the study from r²SCAN's energies, in the same gap, has (+2/0) at 1.31 eV.", "At a charge of +2, one Si atom nearby moves 1.3 Å away from the site, and then has 4 S at 2.08 to 2.29 Å. At a charge of 0, its nearest Si (at first 2.14 Å away) moves about 0.3 Å inwards.", "Much of the conduction-band bottom lies on La, whose 4f levels r²SCAN misplaces, so the defect's levels are less sure than usual. No run was made at a negative charge, since the search stops where PBEsol shows no level of the defect's own for more electrons, so such a state isn't ruled out.", "HSE06 often makes so wide a gap too narrow, by a few tenths of an eV or, in the widest, by over 2 eV, so levels may lie further from one edge or both than is given, and one just inside the true gap may be missed."]}, "run_times": {"this_property": ["Our DFT code, r²SCAN single point (24 atoms, 36 k-points): 25 s on 4 vCPUs (AMD EPYC).", "Our DFT code, HSE06 single point with band energies (24 atoms, 36 k-points, bands at 2 k-points): 3.6 min on 32 vCPUs (AMD EPYC).", "Our DFT code, r²SCAN single point with band energies (24 atoms, 45 k-points, bands at 4 k-points): 33 s on 4 vCPUs (AMD EPYC).", "Our DFT code, r²SCAN DFPT Γ-point phonons, permittivity and Born charges with their ground state (24 atoms, 45 k-points, further k-points of its own for the field's response): 2.7 min on 16 vCPUs (AMD EPYC).", "pydefect, finite-size charge corrections, 10 runs: 2 to 4 s each on 4 vCPUs (AMD EPYC), summing to 26 s.", "Its runs, timed or not, include those on the perfect crystal, and the semilocal search for the defect's structures."]}}